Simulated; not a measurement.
{"formula": "Ca2Zn2Al", "space_group": "Immm", "property": "optical response and colour of a metal", "method": {"name": "r²SCAN", "program": "dft", "known_error": "In our tests on 21 metals, its reflectance near 633 nm missed the measured one by 4 percentage points in the median, but by 19 to 28 in copper, TiN and AuAl₂, and in an earlier test by 38 in VN."}, "notes": ["The spectrum is that of independent particles, without local fields or spin–orbit coupling. The free electrons' damping isn't calculated, but taken as 0.1 eV. The transitions between bands are smeared by 0.1 eV, and their lifetimes, which would smooth peaks and dips, are left out.", "A reflectance is a flat surface's at normal incidence, and the colour is that of its mirror reflection in daylight. They and ε are means over polarisations. The film is free-standing and has that mean ε, and the sunlight is AM1.5G. The sphere is far smaller than the wavelength, and a value for a range is a mean over photon energy.", "The lowest plasmon is taken as the first energy at which ε₁ rises through zero with an ε₂ under 2, or under 5 if that zero is sharp. The strongest peak of energy loss can lie far higher. Over 8 eV ε₁ often grazes zero, so the plasmon can be many eV wide, and another zero could have counted. Its energy hasn't been tested against measurement."], "caution": "The crystal's structure or ground state is in some doubt; see the notes after the results.", "values": {"unscreened_plasma_energy_of_free_electrons_eV": 4.61, "least_unscreened_plasma_energy_over_polarisations_eV": 3.74, "polarisation_of_plasmon_and_onset": "along a", "lowest_plasmon_eV": 11.17, "interband_onset_eV": null, "reflectance_percent": {"450 nm": 58, "550 nm": 68, "633 nm": 70, "650 nm": 70}, "permittivity_at_633_nm": {"ε1": -15, "ε2": 17}, "interband_ε2": {"0.5 eV": 30, "0.75 eV": 34, "1 eV": 42, "1.25 eV": 39, "1.5 eV": 29, "2 eV": 15, "3 eV": 6.3, "5 eV": 5.3}, "plasmonic_quality_−ε1/ε2_at_633_nm": 0.89, "colour_CIELAB": {"L*": 86, "a*": -2, "b*": 9, "C*": 9}, "sunlight_absorbed_by_an_opaque_piece_percent": 34, "daylight_through_a_10_nm_film_percent": 32, "width_of_hyperbolic_range_eV": 0.0, "absorption_of_a_small_sphere_in_water_um2_per_um3": {"400 to 700 nm": 22, "700 to 1350 nm": 4.6}, "mean_interband_ε2_from_800_to_2500_nm": 36}, "structure": {"cell": {"a": 4.425, "b": 5.457, "c": 9.452}, "sites": [["Ca", "4i", 0, 0, 0.3034], ["Zn", "4g", 0, 0.2609, 0], ["Al", "2b", 0, 0.5, 0.5]], "relaxed_in": "r²SCAN", "starting_structure": "a guess, made by putting other elements into another crystal's structure, and relaxing or resizing it with learned potentials"}, "ground_state": {"method": "r²SCAN", "program": "dft", "energy_above_hull_meV_per_atom": 0, "magnetic_order": "none"}, "notes_on_the_results": {"notes": ["The free electrons' plasma energy is 4.61 eV (5.2 along a, 4.8 along b and 3.7 along c). The plasmon is given for light polarised along a, where the crystal conducts best. With the transitions between bands, the lowest plasmon lies at 11.17 eV, where that polarisation's ε₁ rises through zero and ε₂, with the free electrons' part, is 0.38.", "Up to 8 eV, the mean ε₂ of the transitions between bands has a local peak of 45 at 1.1 eV. For light polarised along a, the ε₂ of the transitions between bands is already over 1 at 0.3 eV, the lowest energy that is looked at, so no onset is given. A clear window, in which it stays under 1 just above the plasmon, is looked for only where the plasmon lies under 5 eV.", "At 633 nm, by axis, ε is −15 + 15i along a, −25 + 16i along b and −4.1 + 19i along c. Depending on the polarisation, it reflects 72% along a, 82% along b and 57% along c, a contrast of 25 points.", "Between 0.5 and 5 eV, a small sphere of it in water absorbs with its most prominent peak at 2.78 eV, where its cross-section for each volume is 38 μm² per μm³ and ε is −3.8 + 5.5i for the polarisation that absorbs most. By 5 eV that cross-section has risen further, to 94. The sphere's plasmon needs ε₁ near −3.5 and a small ε₂.", "From 2.87 eV to 4.01 eV, ε₁ is negative for one polarisation and positive for another, and that is the widest of several such stretches. But to count as hyperbolic it has to be larger in size than ε₂ in both, and no such range is 0.05 eV wide. Within that stretch it comes nearest at 3.24 eV, where ε is −5.2 + 7.6i along a, −6.9 + 2.9i along b and 1.8 + 6.7i along c.", "The remaining notes are on the crystal's structure and ground state.", "Learned potentials relaxed some other structures of this formula and put them higher, and DFT didn't calculate them, so one may still be lower."]}, "run_times": {"this_property": ["r²SCAN single point with independent-particle optics (5 atoms, 576 k-points, 43 empty bands, k·p interpolation between the k-points): 12 min on 4 vCPUs (AMD EPYC)."]}}